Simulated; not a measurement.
{"material": "amorphous SiO₂/largely crystalline HfO₂ with an oxide layer of 50% Pr and 50% W", "family": "dipole layers between amorphous silica and largely crystalline hafnia", "design": {"dopant": "Pr", "codopant": "W", "share": 50}, "added_cations_1e14_per_cm2": {"Pr": 3.63, "W": 3.63}, "method": "Learned potentials made this structure. NEP89 quenched the two films, and PET-MAD relaxed them, and then, with every mass set to 25 u, melted the middle of the stack at 5000 K, held it at 3200 K for 4.5 ps, cooled it to 1400 K in 9 ps and then to 100 K, and relaxed it. r²SCAN in our DFT code at 500 eV (PAW, Γ point, dipole correction) then relaxed it for up to 12 steps, towards 0.12 eV/Å. Atoms tagged 0 stayed where the potentials put them, and those tagged 2 moved as one body. The undoped stacks' and crystalline oxides' values were calculated beforehand in our DFT code, with the same PAW files. A threshold shift is the vacuum step of a blank, which is the same stack with a layer of HfO₂, less this stack's. The learned potential is poor for open 4f shells, so it melted La in place of Pr, and only the DFT relaxation tells the two apart. There Pr is trivalent, with its 4f electrons held in the core, so their levels are left out of the gap.", "check_against_measurements": "This method missed its check: for six elements, differences between mean shifts were 0.32 V off, where 0.25 was allowed and predicting no change gives 0.44. That supports a large change's direction, and not its size. The other quantities are unchecked. No measured shift was compared for Pr. No measured shift was compared for W.", "limits": "There is no silicon channel, gate metal or fixed charge, and the layer was put at the interface by hand. The potentials have no explicit long-range electrostatics. PET-MAD's energies favour large dipoles more than r²SCAN's do, so it probably exaggerates differences between layers. The slab's free faces can set its gap. The melt's height is fixed by an assumed volume for each oxide, which the added thickness mostly repeats.", "note": "This is one small glass. Its step scatters from glass to glass by 0.6 to 1.2 V, depending on the layer, so only the mean of many is a prediction. A state's shares are as our DFT code divides it among the atoms, and another division would give other shares.", "caution": "Some of these results are doubtful; see the notes after them.", "zero_of_the_shifts": "The blank only adds HfO₂ to HfO₂, which should shift nothing, yet its vacuum step lies 0.26 ± 0.05 V from that of the stack with no layer, for an unknown cause. So the zero of these shifts is unsure by about that much, and those from the blank were mostly more negative than the measured ones.", "threshold_shift_of_all_cells_V": {"mean": -0.408, "standard_error": 0.081, "cells": 127, "mean_from_the_stack_with_no_layer": -0.145}, "r2SCAN": {"vacuum_step_hafnia_less_silica_eV": -1.052, "slab_gap_eV": 3.358, "highest_filled_state_shares": {"Si": 0.0, "O": 0.95, "Hf": 0.05, "W": 0.0, "Pr": 0.0}, "lowest_empty_state_shares": {"Si": 0.0, "O": 0.38, "Hf": 0.03, "W": 0.54, "Pr": 0.06}, "threshold_shift_V": -0.743, "largest_force_left_eV_per_angstrom": 0.107, "dopants": {"Pr": {"effective_coordination_number": 5.65, "oxygen_bond_angstrom": 2.434, "share_of_its_oxygens_on_Si": 0.17, "share_of_its_oxygens_on_Hf": 0.43}, "W": {"effective_coordination_number": 4.26, "oxygen_bond_angstrom": 1.805, "share_of_its_oxygens_on_Si": 0.0, "share_of_its_oxygens_on_Hf": 0.44}}, "Si_O_Si_bridges": 47, "oxygens_on_one_Si": 2, "O_O_bonds": 0}, "structure_from_the_learned_potentials": {"cell_angstrom": [10.5, 10.5, 30.0], "elements": "Si O O Si O O Si O O O O O O O O O O O Si Si O Si O O O O Si Si O O Si O O Si Si O Si O Si Si O O O O Si Si O O O O O O O Si Si O O O Si Si Si O O Si O O O Si O O O Si O O O O Hf O O O O Hf O O O O Hf O O O O O O Hf O Hf O O Hf O O O O Hf Hf Hf Hf Hf O Hf Hf Hf Hf O Hf Hf Hf O Hf O O O O Hf O Hf O O O O O O O O O O Hf O O Hf O Hf O O O O W O Pr O O O O O W O O W O O Pr O O O O O W O Pr Pr", "tags": "00100110100011011001000010011011101100100111100001101101110010010111010111121121111211222212122221221222112121112122112211122111221212221122211211111111111111111111111111", "positions_angstrom": [[9.808, 4.388, 6.004], [6.827, 3.411, 7.798], [9.82, 6.653, 11.974], [0.954, 9.727, 6.451], [6.502, 7.398, 5.456], [4.715, 6.848, 10.031], [3.024, 4.516, 9.19], [2.878, 5.903, 8.36], [8.466, 7.527, 9.81], [0.759, 0.532, 5.466], [5.803, 4.938, 6.008], [9.678, 7.114, 7.459], [6.297, 4.974, 13.091], [4.377, 0.949, 11.541], [9.866, 4.404, 7.619], [2.952, 8.379, 9.019], [9.66, 1.299, 11.915], [4.779, 7.23, 7.293], [6.358, 0.833, 6.44], [8.708, 0.191, 11.157], [8.28, 4.0, 5.61], [10.03, 7.358, 5.896], [0.396, 3.266, 5.511], [7.738, 0.859, 7.338], [6.193, 4.403, 10.295], [0.888, 8.255, 5.77], [6.811, 3.658, 6.201], [9.614, 7.893, 10.907], [2.395, 7.237, 11.337], [4.859, 0.7, 7.156], [0.079, 4.024, 8.997], [4.355, 6.63, 12.731], [6.347, 2.631, 12.221], [3.263, 0.778, 7.59], [5.823, 3.387, 9.075], [1.755, 1.83, 11.308], [3.914, 7.117, 8.636], [10.159, 9.804, 7.473], [5.924, 1.402, 11.242], [6.037, 6.415, 6.651], [4.265, 3.652, 8.617], [0.264, 3.876, 12.138], [5.966, 1.895, 9.699], [1.664, 3.741, 8.883], [3.773, 6.324, 11.294], [0.844, 1.93, 6.316], [7.196, 6.24, 7.809], [6.655, 10.052, 5.458], [10.175, 5.834, 5.33], [2.383, 9.818, 11.164], [10.291, 5.297, 9.958], [2.39, 1.992, 6.879], [0.447, 8.323, 10.081], [2.92, 0.81, 10.792], [7.415, 8.677, 5.853], [9.129, 9.22, 11.684], [10.092, 2.761, 9.896], [3.145, 0.937, 9.198], [9.21, 0.554, 7.985], [8.287, 7.394, 8.228], [0.225, 2.412, 11.362], [6.299, 2.237, 5.595], [8.869, 8.301, 5.208], [2.023, 8.456, 10.347], [10.222, 1.77, 7.516], [8.364, 4.428, 11.639], [7.104, 0.309, 11.449], [6.784, 4.184, 11.814], [7.6, 8.695, 7.495], [8.982, 0.312, 9.56], [2.43, 9.941, 7.119], [9.817, 5.079, 11.501], [8.255, 2.987, 18.947], [8.21, 5.541, 18.976], [2.938, 7.918, 20.504], [6.297, 9.009, 24.78], [6.439, 4.272, 19.39], [0.838, 8.186, 18.954], [2.799, 9.011, 24.782], [4.563, 4.826, 19.762], [9.768, 0.189, 21.089], [9.804, 9.407, 19.42], [3.408, 2.771, 14.738], [4.544, 6.606, 22.778], [5.421, 1.784, 16.214], [1.319, 8.395, 15.053], [4.542, 2.608, 24.354], [9.795, 6.57, 24.739], [1.046, 9.33, 22.969], [2.796, 3.757, 24.792], [9.776, 2.712, 21.018], [6.293, 1.315, 24.725], [3.21, 3.197, 17.565], [2.796, 10.446, 23.249], [1.038, 1.36, 22.769], [6.298, 10.446, 23.252], [4.542, 1.355, 22.769], [3.272, 5.942, 17.972], [9.797, 10.45, 23.255], [9.797, 9.013, 24.787], [9.707, 5.494, 21.177], [4.547, 9.328, 22.963], [8.046, 1.359, 22.773], [4.547, 7.862, 24.359], [1.067, 1.561, 20.589], [8.052, 1.553, 20.628], [1.043, 2.608, 24.359], [2.592, 4.344, 19.23], [6.29, 3.757, 24.782], [1.113, 6.954, 20.625], [8.087, 6.925, 20.693], [9.818, 4.204, 19.661], [8.049, 7.862, 24.36], [8.101, 8.225, 19.054], [6.294, 5.197, 23.258], [2.794, 5.197, 23.265], [4.53, 6.721, 20.628], [0.86, 2.324, 16.05], [1.046, 7.864, 24.364], [9.794, 1.318, 24.73], [7.887, 4.298, 15.948], [2.704, 0.239, 21.113], [6.143, 2.549, 20.378], [9.796, 5.2, 23.265], [8.049, 6.608, 22.777], [7.843, 5.923, 16.931], [2.943, 2.644, 20.386], [5.901, 5.045, 17.566], [8.046, 4.082, 22.972], [8.05, 9.331, 22.967], [2.637, 5.466, 21.109], [2.796, 6.569, 24.735], [6.409, 0.139, 21.095], [2.792, 1.315, 24.72], [1.045, 4.084, 22.977], [6.299, 6.566, 24.73], [6.381, 9.362, 19.369], [2.902, 0.434, 16.498], [4.541, 4.079, 22.967], [8.044, 2.611, 24.359], [9.793, 3.759, 24.791], [4.455, 1.324, 20.687], [6.59, 5.4, 21.06], [1.042, 6.611, 22.781], [7.886, 0.854, 15.482], [8.14, 0.304, 19.038], [2.642, 2.164, 16.202], [4.676, 0.069, 19.17], [3.635, 8.142, 14.178], [3.839, 8.249, 16.533], [5.088, 7.679, 18.776], [0.76, 0.395, 18.986], [0.876, 5.512, 19.201], [9.941, 9.726, 17.038], [10.157, 8.46, 15.731], [5.371, 9.889, 14.506], [3.282, 4.837, 10.781], [4.636, 6.676, 17.021], [6.332, 9.739, 17.255], [4.199, 5.913, 15.424], [5.666, 4.011, 14.973], [6.403, 7.111, 16.314], [9.818, 8.022, 20.963], [6.279, 7.948, 20.911], [9.083, 8.904, 14.49], [0.833, 3.029, 19.027], [6.229, 0.257, 15.815], [9.587, 6.866, 16.385], [2.757, 9.372, 18.49], [9.406, 1.611, 17.133]]}, "structure_after_r2SCAN": {"cell_angstrom": [10.5, 10.5, 30.0], "elements": "Si O O Si O O Si O O O O O O O O O O O Si Si O Si O O O O Si Si O O Si O O Si Si O Si O Si Si O O O O Si Si O O O O O O O Si Si O O O Si Si Si O O Si O O O Si O O O Si O O O O Hf O O O O Hf O O O O Hf O O O O O O Hf O Hf O O Hf O O O O Hf Hf Hf Hf Hf O Hf Hf Hf Hf O Hf Hf Hf O Hf O O O O Hf O Hf O O O O O O O O O O Hf O O Hf O Hf O O O O W O Pr O O O O O W O O W O O Pr O O O O O W O Pr Pr", "tags": "00100110100011011001000010011011101100100111100001101101110010010111010111121121111211222212122221221222112121112122112211122111221212221122211211111111111111111111111111", "positions_angstrom": [[9.808, 4.388, 6.004], [6.827, 3.411, 7.798], [9.784, 6.582, 11.978], [0.954, 9.727, 6.451], [6.502, 7.398, 5.456], [4.736, 6.751, 9.989], [2.987, 4.487, 9.12], [2.878, 5.903, 8.36], [8.504, 7.504, 9.804], [0.759, 0.532, 5.466], [5.803, 4.938, 6.008], [9.678, 7.114, 7.459], [6.674, 4.884, 13.214], [4.395, 0.943, 11.517], [9.866, 4.404, 7.619], [2.987, 8.377, 9.083], [9.695, 1.272, 11.91], [4.779, 7.23, 7.293], [6.358, 0.833, 6.44], [8.733, 0.176, 11.153], [8.28, 4.0, 5.61], [10.03, 7.358, 5.896], [0.396, 3.266, 5.511], [7.738, 0.859, 7.338], [6.119, 4.392, 10.357], [0.888, 8.255, 5.77], [6.811, 3.658, 6.201], [9.631, 7.844, 10.933], [2.637, 7.325, 11.492], [4.859, 0.7, 7.156], [0.109, 3.999, 8.971], [4.498, 6.157, 12.653], [6.322, 2.629, 12.236], [3.263, 0.778, 7.59], [5.822, 3.401, 9.09], [1.793, 1.865, 11.311], [3.914, 7.117, 8.636], [10.159, 9.804, 7.473], [5.938, 1.4, 11.232], [6.037, 6.415, 6.651], [4.265, 3.652, 8.617], [0.241, 3.844, 12.175], [5.994, 1.905, 9.697], [1.669, 3.691, 8.734], [3.833, 6.172, 11.247], [0.844, 1.93, 6.316], [7.196, 6.24, 7.809], [6.655, 10.052, 5.458], [10.175, 5.834, 5.33], [2.349, 9.859, 11.168], [10.434, 5.27, 9.961], [2.39, 1.992, 6.879], [0.534, 8.182, 10.184], [2.932, 0.825, 10.79], [7.415, 8.677, 5.853], [9.153, 9.201, 11.653], [10.149, 2.743, 9.891], [3.15, 0.939, 9.195], [9.21, 0.554, 7.985], [8.287, 7.394, 8.228], [0.249, 2.4, 11.37], [6.299, 2.237, 5.595], [8.869, 8.301, 5.208], [2.093, 8.442, 10.437], [10.222, 1.77, 7.516], [8.396, 4.344, 11.379], [7.131, 0.322, 11.447], [6.863, 4.165, 11.825], [7.6, 8.695, 7.495], [8.991, 0.309, 9.557], [2.43, 9.941, 7.119], [9.84, 5.031, 11.46], [8.508, 2.808, 18.655], [8.428, 5.356, 18.622], [3.203, 7.744, 20.157], [6.568, 8.836, 24.457], [6.68, 4.078, 19.106], [1.073, 7.986, 18.583], [3.07, 8.839, 24.459], [4.834, 4.632, 19.49], [10.014, 0.022, 20.748], [10.074, 9.259, 19.054], [3.41, 2.574, 14.43], [4.815, 6.433, 22.455], [5.604, 1.49, 15.776], [1.483, 8.115, 14.892], [4.813, 2.435, 24.031], [10.066, 6.397, 24.416], [1.317, 9.158, 22.646], [3.067, 3.584, 24.469], [10.039, 2.544, 20.716], [6.564, 1.142, 24.402], [3.357, 3.078, 17.174], [3.067, 10.273, 22.926], [1.309, 1.188, 22.446], [6.569, 10.274, 22.929], [4.813, 1.183, 22.445], [3.556, 5.807, 17.776], [10.068, 10.277, 22.932], [10.068, 8.841, 24.464], [9.967, 5.325, 20.842], [4.818, 9.156, 22.64], [8.317, 1.186, 22.45], [4.818, 7.689, 24.036], [1.359, 1.378, 20.277], [8.332, 1.366, 20.304], [1.314, 2.435, 24.036], [2.858, 4.174, 18.937], [6.562, 3.584, 24.459], [1.363, 6.788, 20.277], [8.351, 6.769, 20.37], [10.093, 4.008, 19.355], [8.32, 7.69, 24.036], [8.364, 8.071, 18.757], [6.565, 5.024, 22.935], [3.065, 5.025, 22.941], [4.787, 6.545, 20.319], [0.837, 2.194, 15.816], [1.317, 7.692, 24.041], [10.065, 1.145, 24.406], [8.208, 3.71, 15.84], [2.993, 0.056, 20.802], [6.412, 2.366, 20.078], [10.067, 5.027, 22.942], [8.32, 6.436, 22.454], [8.084, 5.498, 16.59], [3.261, 2.45, 20.046], [6.112, 4.702, 17.203], [8.318, 3.91, 22.649], [8.321, 9.158, 22.644], [2.897, 5.3, 20.791], [3.067, 6.396, 24.412], [6.69, -0.038, 20.776], [3.063, 1.142, 24.397], [1.316, 3.911, 22.654], [6.57, 6.394, 24.406], [6.661, 9.198, 19.047], [2.966, 0.319, 16.244], [4.812, 3.907, 22.644], [8.315, 2.438, 24.036], [10.064, 3.586, 24.468], [4.741, 1.124, 20.37], [6.86, 5.238, 20.747], [1.313, 6.438, 22.458], [7.978, 0.474, 14.922], [8.367, 0.157, 18.679], [2.623, 2.021, 15.915], [4.952, -0.124, 18.845], [3.696, 7.815, 13.989], [4.109, 8.095, 16.298], [5.423, 7.465, 18.471], [1.117, 0.17, 18.724], [1.135, 5.331, 18.879], [10.064, 9.544, 16.754], [10.318, 8.18, 15.567], [5.414, 9.516, 14.143], [3.132, 4.796, 10.714], [4.911, 6.528, 16.785], [6.563, 9.532, 16.89], [4.316, 5.73, 15.24], [5.603, 3.756, 14.83], [6.674, 6.79, 16.045], [10.091, 7.863, 20.622], [6.54, 7.79, 20.604], [9.265, 8.524, 14.281], [1.143, 2.858, 18.793], [6.345, -0.073, 15.381], [9.78, 6.548, 16.189], [2.987, 9.24, 18.201], [9.205, 1.602, 16.617]]}, "notes_on_the_results": {"known_limit": "Where our DFT code holds a lanthanide's 4f shell in the core, it uses pslibrary's PAW files with an added f projector. That projector was set by agreement with VASP, so a repeat in VASP isn't wholly independent. "}, "run_times": ["melt and quench of 2 cells with the learned potential PET-MAD, 64 runs (170 atoms): 2,576 to 5,684 s each on 4 vCPUs (AMD EPYC, Intel Xeon).", "r²SCAN relaxation in our DFT code, 128 runs (170 atoms): 158 to 1,750 s each on 16 vCPUs (AMD EPYC, Intel Xeon).", "HSE06 single point in our DFT code, 4 runs (170 atoms): 580 to 999 s each on 16 vCPUs (AMD EPYC, Intel Xeon)."]}